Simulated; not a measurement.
{"formula": "Ir2HfIn", "space_group": "I4/mmm", "property": "electric field gradients and quadrupole couplings", "method": {"name": "r²SCAN", "program": "dft", "known_error": "These runs use's own PAW data, which differ from the ground state's."}, "notes": ["The gradients are for atoms at rest. Vzz is the tensor's principal value of largest size. A coupling is the size of eQVzz/h, for the isotope's tabulated quadrupole moment Q (Stone, IAEA, INDC(NDS)-0833, 2021).", "Spin–orbit coupling is left out, which can move the gradients at and beside Ir, Hf and In. In our tests it moved some heavy elements' by next to nothing, and Bi's in Bi₂Se₃ by over half."], "caution": "Some of these results are doubtful; see the notes after them.", "structure": {"cell": {"a": 4.316, "c": 7.239}, "sites": [["Ir", "4d", 0, 0.5, 0.25], ["Hf", "2a", 0, 0, 0], ["In", "2b", 0, 0, 0.5]], "relaxed_in": "r²SCAN", "starting_structure": "a calculated one from the Open Quantum Materials Database"}, "values": {"sites": {"Ir": {"Vzz_1e21_V_per_m2": 7.83, "asymmetry": 0.0, "Vzz_axis": "along c", "isotope": "191Ir", "quadrupole_coupling_size_MHz": 154, "highest_NQR_line_MHz": 77.2}, "Hf": {"Vzz_1e21_V_per_m2": -5.03, "asymmetry": 0.0, "isotope": "177Hf", "quadrupole_coupling_size_MHz": 410, "highest_NQR_line_MHz": 87.8}, "In": {"Vzz_1e21_V_per_m2": 1.17, "asymmetry": 0.0, "isotope": "115In", "quadrupole_coupling_size_MHz": 21.8, "highest_NQR_line_MHz": 3.63}}}, "ground_state": {"method": "r²SCAN", "program": "dft", "energy_above_hull_meV_per_atom": 0, "magnetic_order": "none"}, "notes_on_the_results": {"notes": ["By Löwdin's projections in the DFT code, Ir's d orbitals hold 8.10 electrons, and dxy + dx²−y² − (dxz + dyz)/2 − dz² is −0.11, with z along the axis of Vzz. These counts move charge from anions to cations, so they compare only between sites with like neighbours, and to about 0.03 electron. A positive imbalance makes Vzz more positive, but uneven p orbitals, which aren't counted, often outweigh it.", "The gradient at Ir is less sure than the known error says.", "At Hf and In, a coarser mesh of k-points may change the gradient by up to a quarter, or by 0.04 × 10²¹ V/m² where it is small."]}, "run_times": {"this_property": ["r²SCAN single point with electric field gradients (4 atoms, 16,000 k-points): 81 s on 4 vCPUs (Intel Xeon).", "r²SCAN single point with electric field gradients on a coarser k-mesh as a check (4 atoms, 19×19×19 k-mesh): 87 s on 4 vCPUs (Intel Xeon).", "r²SCAN single point (4 atoms, 3,456 k-points): 26 s on 4 vCPUs (AMD EPYC).", "Together these used 13 vCPU-minutes."]}}